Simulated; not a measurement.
{"formula": "Zn2PN3", "space_group": "Cmc2_1", "property": "Seebeck coefficient against doping and temperature", "of": {"carriers": "electrons"}, "method": {"name": "Boltzmann equation at a constant relaxation time, on r²SCAN's bands with spin–orbit coupling", "program": "The DFT code and BoltzTraP2 26.3.1", "known_error": "In our only tests with gaps over 1 eV in r²SCAN, on three oxides and TiCoSb, whose gaps reach 2.2 eV, it fell short of all 14 measured coefficients, typically by a third."}, "notes": ["BoltzTraP2 interpolated the bands from 382 k-points that symmetry leaves distinct, and misses further points near the edges by about 1 meV.", "Each mass is that of one parabolic band with as many electrons and the same conductivity or Seebeck coefficient.", "The values without an axis are for grains of all orientations side by side.", "While one sign of carrier conducts, the coefficient depends on how the relaxation time changes with energy, and not on its length. The second set of values has scattering in proportion to the density of states, which in doped crystals missed measurements by more, nearly always falling short, and sometimes had the wrong sign.", "The highest power factor is sought among the dopings of 10¹⁷ to 10²¹ per cm³ that give the coefficient the carriers' own sign, and leave the Fermi level within 0.5 eV of the gap.", "Doping only moves the Fermi level in the static crystal's bands, which is crude at 10²¹ per cm³. Phonon drag and polarons are left out, and whether the crystal can be so doped or so heated isn't calculated.", "The remaining notes are on the crystal's structure and ground state.", "The gap in r²SCAN is typically 20 to 30% too narrow, by our tests."], "caution": "Some of these results are doubtful; see the notes after them.", "values": {"net_doping_per_cm3": [1e+18, 1e+19, 1e+20, 1e+21], "seebeck_coefficient_microvolt_per_K": {"300 K": [-352, -167, -48, null], "600 K": [-442, -249, -91, null], "900 K": [-496, -301, -128, null]}, "seebeck_coefficient_with_scattering_by_density_of_states_microvolt_per_K": {"300 K": [-302, -127, -27, null], "600 K": [-391, -201, -56, null], "900 K": [-443, -249, -84, null]}, "seebeck_coefficient_by_axis_microvolt_per_K": {"a": {"300 K": [-351, -167, -47, null], "600 K": [-442, -248, -90, null], "900 K": [-495, -300, -127, null]}, "b": {"300 K": [-352, -168, -48, null], "600 K": [-443, -250, -92, null], "900 K": [-498, -302, -130, null]}, "c": {"300 K": [-351, -167, -47, null], "600 K": [-442, -248, -90, null], "900 K": [-495, -300, -126, null]}}, "conductivity_over_relaxation_time_1e18_per_ohm_m_s": {"300 K": [0.083, 0.82, 7.5, null], "600 K": [0.08, 0.79, 7.3, null], "900 K": [0.077, 0.76, 7.1, null]}, "conductivity_over_relaxation_time_by_axis_1e18_per_ohm_m_s": {"a": {"300 K": [0.075, 0.74, 6.7, null], "600 K": [0.072, 0.71, 6.6, null], "900 K": [0.069, 0.68, 6.4, null]}, "b": {"300 K": [0.084, 0.84, 7.7, null], "600 K": [0.082, 0.81, 7.6, null], "900 K": [0.079, 0.78, 7.4, null]}, "c": {"300 K": [0.09, 0.89, 8.0, null], "600 K": [0.086, 0.85, 7.9, null], "900 K": [0.082, 0.82, 7.6, null]}}, "fermi_level_above_the_conduction_band_bottom_eV": {"300 K": [-0.04, 0.04, 0.22, null], "600 K": [-0.13, 0.0, 0.21, null], "900 K": [-0.25, -0.07, 0.19, null]}, "conductivity_mass_in_electron_masses": {"300 K": [0.34, 0.34, 0.38, null], "600 K": [0.35, 0.36, 0.38, null], "900 K": [0.37, 0.37, 0.39, null]}, "seebeck_mass_in_electron_masses": {"300 K": [0.33, 0.33, 0.34, null], "600 K": [0.34, 0.34, 0.35, null], "900 K": [0.34, 0.34, 0.35, null]}, "highest_power_factor_over_relaxation_time_1e10_W_per_m_K2_s": {"300 K": 2.4, "600 K": 6.5, "900 K": 12}, "doping_at_that_power_factor_per_cm3": {"300 K": 2e+19, "600 K": 5e+19, "900 K": 9e+19}, "seebeck_coefficient_at_that_power_factor_microvolt_per_K": {"300 K": -130, "600 K": -135, "900 K": -135}, "gap_of_these_bands_eV": 3.12}, "structure": {"cell": {"a": 9.329, "b": 5.448, "c": 4.931}, "sites": [["Zn", "8b", 0.1649, 0.1593, 0], ["P", "4a", 0, 0.3401, 0.4871], ["N", "4a", 0, 0.3811, 0.8335], ["N", "8b", 0.1445, 0.1958, 0.4043]], "relaxed_in": "r²SCAN", "starting_structure": "a calculated one from the Materials Project"}, "ground_state": {"method": "r²SCAN", "program": "dft", "energy_above_hull_meV_per_atom": 0, "magnetic_order": "none"}, "notes_on_the_results": {"notes": ["The bands have a gap of 3.12 eV, against a gap of 3.12 eV without spin–orbit coupling.", "Within 0.3 eV of their bottom, the conduction bands have minima at Γ (one valley).", "A null Seebeck coefficient at one doping is where the Fermi level would lie over 0.5 eV beyond the gap, which wasn't calculated."]}, "run_times": {"this_property": ["r²SCAN+SOC single point with band energies, 3 runs (12 atoms, 72 k-points): from 27 s (bands at 60 k-points) to 2.0 min (bands at 244 k-points) on 16 vCPUs, summing to 3.8 min.", "BoltzTraP2, band interpolation and Boltzmann transport (12 atoms, 10 bands, 382 irreducible k-points): 8 s on 4 vCPUs (AMD EPYC).", "BoltzTraP2, band interpolation and search for valleys (12 atoms, 10 bands, 382 irreducible k-points): 5 s on 4 vCPUs (AMD EPYC).", "Together these used 61 vCPU-minutes."]}}